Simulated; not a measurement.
{"formula": "AlOsO4", "space_group": "I4_1md", "property": "magnetic ground state among collinear orders", "method": {"name": "r²SCAN", "program": "dft", "known_error": "On insulators without a U in our tests, it told rightly whether a magnet has a net moment or is an antiferromagnet in 124 of 135, missed measured ordered moments by 0.4 μB on average, and gave an order to 9 of 22 that really have none. Its competing phases and elements may have used any of our builds. Put on one zero, their energies agreed within 0.13 meV per atom in nine of ten, but about one magnetic run in fifty ended in another state."}, "notes": ["The moments are spins alone, and a site's is that within a sphere whose radius is about 0.4 of its atom's shortest bond. That holds only a third to three quarters of a 4d or 5d ion's spin.", "A label such as O2 counts that element's sites, in the structure's order.", "The values with spin–orbit coupling rest on a further run, with no atom moved and the spins started along c. All the others leave it out.", "The ground state's two gaps alone don't show whether spin–orbit coupling has inverted the bands.", "The magnetic orders were compared without spin–orbit coupling, which is strong on Os, and can change which is lowest."], "caution": "Some of these results are doubtful; see the notes after them.", "values": {"magnetic_order": "antiferromagnetic", "kind_of_order_is_decided_in_this_method": true, "net_moment_μB_per_formula_unit": 0.0, "site_moments_μB": {"Os": [1.2, -1.2], "O2": [0.13, -0.13]}, "with_spin_orbit": {"sizes_of_spin_moments_μB": {"Os": 1.14}}, "without_it_on_the_same_k_points": {"sizes_of_spin_moments_μB": {"Os": 1.2}}, "list_of_orders": [{"order": "the ground state's order (spins opposed in all of the Os–Os pairs at 3.48 Å and none at 5.35 Å)", "energy_meV_per_magnetic_atom": -136}, {"order": "spins opposed in 3/4 of the Os–Os pairs at 3.48 Å and half at 5.35 Å", "energy_meV_per_magnetic_atom": -99}, {"order": "spins opposed in half of the Os–Os pairs at 3.48 Å and all at 5.35 Å (0.5 to 1.0 μB on Os)", "energy_meV_per_magnetic_atom": -63}, {"order": "spins opposed in half of the Os–Os pairs at 3.48 Å and half at 5.35 Å", "energy_meV_per_magnetic_atom": -37}, {"order": "parallel spins (0.6 μB on Os)", "energy_meV_per_magnetic_atom": 0}]}, "structure": {"cell": {"a": 6.348, "c": 5.893}, "sites": [["Al", "4a", 0, 0, 0], ["Os", "4a", 0, 0, 0.4883], ["O", "8b", 0, 0.192, 0.7488], ["O", "8b", 0, 0.1984, 0.2402]], "relaxed_in": "r²SCAN", "starting_structure": "a calculated one from the Open Quantum Materials Database"}, "ground_state": {"method": "r²SCAN", "program": "dft", "energy_above_hull_meV_per_atom": 0}, "notes_on_the_results": {"notes": ["By their coarse meshes of k-points, the list's energies can be several meV off.", "Spins are opposed in all of the Os–Os pairs at 3.50 Å. The spins form alternating (110) layers, 2.2 Å apart.", "This is the lowest state found from eight collinear starts. The list's distances and energies, per Os, are from rougher runs with fewer k-points, on the structure relaxed from parallel spins. With the two compared states relaxed and with the full k-points, this state lies 162 meV per Os below parallel spins. The list leaves out further states, from −17.0 up.", "Without a U, the gap in r²SCAN of a compound with moments on an open d shell can be several times too narrow."]}}